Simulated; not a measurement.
{"molecule": "LuH3", "what": "How lutetium trihydride ionises, takes up an electron and breaks into ions, in the gas", "formula": "H3Lu", "about": "Each species is calculated as one molecule in vacuum, in its lowest form found. Molecules are chosen to fill series, and some have never been made.", "series": ["The ions of MH3, in the gas", "The ions of LuX3, in the gas", "The ions of LuHₙ, in the gas", "Ions by the loss of H from MH3, in the gas", "Ions by the loss of X from LuX3, in the gas", "Ions by the loss of H from LuHₙ, in the gas"], "method": {"program": "PySCF 2.15.1, with density fitting. Our own code converges most of its orbitals, by direct minimisation, moves the atoms, and does some of its sums in a faster order.", "structures": "Relaxed in ωB97X-D3(BJ) and def2-TZVP (def2-SVP on C and H past 12 atoms), with core potentials beyond Kr, and with diffuse s and p functions for an anion. Differences of its forces gave the harmonic vibrations. Hirshfeld's charges and spins rest on spherical, spin-restricted Hartree–Fock atoms in their ground configurations, with fractional fillings.", "search": "A neutral's shapes, conformers and spins were searched with the learned potential OrbMol-v2, and then with DFT. Each ion was relaxed in its likely spins, first in def2-SVP, from the neutral's structure, from forms that the potential proposed and, with up to 8 atoms, from stretched and bent ones. It's the lowest form that any start reached, even if its bonds changed. Other isomers weren't searched for, and may lie lower.", "energies": "Differences of single points on those structures, with all electrons and scalar relativity (X2C), in x2c-TZVPPall with diffuse s, p and d functions (on H, x2c-TZVPall with a diffuse s). Each electronic state is the lowest found in ωB97X-D3(BJ), and the other methods start from it. Open shells are unrestricted, and so is a singlet where that was found to lower it. The main method is ωB97M-V, whose VV10 term is added after convergence, and B2GP-PLYP is a double hybrid. Each species has the spin that is lowest in ωB97M-V, unless all three other functionals put another lower. PBE0, and r²SCAN more so, tend to spread a hole or an extra electron too widely, which makes such ions too stable. An anion counts only if it holds its electron, in ωB97M-V and at its own structure, since the energy of one that doesn't depends on the basis.", "CCSD(T)": "On BHandHLYP's determinant of the same state, in x2c-QZVPPall with diffuse s to f functions (on H, x2c-TZVPPall with diffuse s and p). The empty orbitals are cut to the natural ones with fillings over about 10⁻⁴, and MP2 adds the rest. The valence is correlated, with the outer core of groups 1 to 12 and the filled d shell of groups 13 and 14. It isn't extrapolated to a complete basis.", "shared_terms": "Every method's value includes the same spin–orbit shift, from two-component X2C with Boettger's screening, in a split-valence basis, with 30% exact and 70% non-collinear Slater exchange, whose spin part is scaled where a transition metal's spin would otherwise change. In tests that scaling itself lowered a state by up to 0.14 eV (2% of an ionisation energy), and which states had it isn't recorded. The shift can also miss much of a degenerate level's lowering, which matters most in small radicals of heavy metals. Adiabatic values and thresholds are for 0 K, with the same unscaled zero-point energies. Vertical ones have none. An affinity is positive where the anion lies below the neutral.", "neutrals_whose_search_was_refined_in_PBE0-D3(BJ)_in_dft": ["LuH3", "LuH2"]}, "checks_against_measurements": ["On 24 measured vertical ionisation energies of transition metals' compounds (d⁰ and d¹⁰ halides and oxides, metallocenes and two carbonyls), ωB97M-V is off by a mean of 0.22 eV (2.3%), which passes the limit of 5% that was set beforehand, as do its trends. It had no case like this one, so this counts as unchecked.", "On 23 measured adiabatic ionisation energies of transition metals' compounds (small oxides, carbonyls, Cp compounds and three monofluorides), ωB97M-V is off by a mean of 0.22 eV (2.9%), which passes the limit of 5% that was set beforehand, as do its trends. It had no case like this one, so this counts as unchecked.", "On 36 measured adiabatic electron affinities of transition metals' compounds (mostly oxides and carbonyls, with only two halides), ωB97M-V is off by a mean of 0.20 eV (9.8%), which passes the limit of 12% that was set beforehand, as do its trends. It had no case like this one, so this counts as unchecked.", "On 14 measured vertical detachment energies (two thirds of them of metal halides' closed-shell anions), ωB97M-V is off by a mean of 0.13 eV (2.7%), but that is too few to judge. It gave no value for 1 more. Its mean signed error is -2.0%, and its largest is 0.22 eV. Its differences between related molecules are 17% off, and 5 of the 5 that are clearly not zero have the right sign. The other methods' mean errors are PBE0-D3(BJ) 11.1% on 14, r²SCAN-D4 15.0% on 14, B2GP-PLYP-D3(BJ) 5.4% on 14, CCSD(T) 1.2% on 14.", "On 16 measured thresholds of dissociative ionisation (of halomethanes, three hydrides and three carbonyls), ωB97M-V is off by a mean of 0.25 eV (2.1%), which passes the limit of 3% that was set beforehand, as do its trends. It had no case like this one, so this counts as unchecked.", "Vertical affinities and the other thresholds have no check of their own."], "check_of_the_search": "120 of these molecules, of up to 25 atoms, were drawn at random and calculated again from other starts, with twice the search. Of 63 main-group ones, 59 kept their ionisation energies and adiabatic affinity within 0.05 eV (about 0.5% of an ionisation energy), and in 1 a value changed by over 0.2 eV or only one search found the ion. Of 57 with a transition metal, 54 kept their ionisation energies and adiabatic affinity within 0.05 eV (about 0.5% of an ionisation energy), and in none a value changed by over 0.2 eV or only one search found the ion.", "check_in_a_second_code": "Psi4 1.11 repeated ωB97M-V's single points for 56 small molecules drawn at random, from its own first guess and with no search for the electronic state. Of 99 adiabatic ionisation energies and affinities, 88 agree within 0.02 eV (about 0.2% of an ionisation energy, or 1% of an affinity), and 9 differ by over 0.1 eV. In 8 of those Psi4's total energies are the higher, as they would be if it stopped in a higher state. The median difference is 0.3 meV. ", "ionisation": {"vertical_ionisation_energy": {"eV": {"ωB97M-V": 9.74, "PBE0-D3(BJ)": 9.37, "r²SCAN-D4": 9.22, "B2GP-PLYP-D3(BJ)": 9.54, "CCSD(T)": 9.69}, "agreement": "They agree on its sign, and span 0.52 eV (5% of ωB97M-V's).", "of_which_eV": {"spin–orbit": -0.05}}, "adiabatic_ionisation_energy": {"the_ion_is": "rearranged", "eV": {"ωB97M-V": 7.73, "PBE0-D3(BJ)": 7.51, "r²SCAN-D4": 7.62, "B2GP-PLYP-D3(BJ)": 7.38, "CCSD(T)": 7.53}, "agreement": "They agree on its sign, and span 0.35 eV (5% of ωB97M-V's).", "of_which_eV": {"zero-point": 0.15, "spin–orbit": 0.03}}, "the_ion's_relaxation_from_the_neutral's_structure_in_ωB97M-V_eV": -2.23, "the_orbital_that_is_emptied_in_ωB97M-V": {"percent_on": {"H 1s": 81, "Lu 5d": 11, "beyond the free atoms' filled and partly filled shells": 7}, "rms_radius_Å": 2.0, "without_that_electron_it_is_a": "doublet"}, "notes": ["LuH3⁺ has 1 new H–H contact at a bonding distance (0.76 Å).", "A spectrum is unlikely to show the adiabatic value, since that form is so unlike the neutral, and a barrier may lie between them.", "In the search's def2-SVP, the lowest form with the neutral's bonds is a doublet 1.8 eV higher, which may not be a minimum."]}, "attachment": {"vertical_electron_affinity": {"eV": {"ωB97M-V": 0.31, "PBE0-D3(BJ)": 0.54, "r²SCAN-D4": 0.7, "B2GP-PLYP-D3(BJ)": 0.34, "CCSD(T)": 0.33}, "agreement": "They agree on its sign, and span 0.39 eV (126% of ωB97M-V's).", "of_which_eV": {"spin–orbit": 0.0}}, "adiabatic_electron_affinity": {"eV": {"ωB97M-V": 0.69, "PBE0-D3(BJ)": 0.9, "r²SCAN-D4": 0.97, "B2GP-PLYP-D3(BJ)": 0.78, "CCSD(T)": 0.86}, "agreement": "They agree on its sign, and span 0.28 eV (41% of ωB97M-V's).", "of_which_eV": {"zero-point": 0.02, "spin–orbit": 0.0}}, "anion's_vertical_detachment_energy": {"eV": {"ωB97M-V": 0.87, "PBE0-D3(BJ)": 1.01, "r²SCAN-D4": 1.08, "B2GP-PLYP-D3(BJ)": 0.94, "CCSD(T)": 1.01}, "agreement": "They agree on its sign, and span 0.21 eV (24% of ωB97M-V's).", "of_which_eV": {"spin–orbit": 0.01}}, "the_ion's_relaxation_from_the_neutral's_structure_in_ωB97M-V_eV": -0.36, "the_extra_electron's_orbital_in_the_relaxed_anion_in_ωB97M-V": {"percent_on": {"Lu 6s": 26, "Lu 5d": 16, "H 1s": 12, "beyond the free atoms' filled and partly filled shells": 46}, "rms_radius_Å": 2.5, "without_that_electron_it_is_a": "singlet"}}, "breaking": {"a_threshold_is": "The least energy that an electron has to bring, for two parts at rest in their lowest forms. An ion can appear later than that, since no barrier or rate of breaking is calculated, and attachment happens only at the molecule's resonances, which aren't calculated either. A negative threshold means that the step gives out energy. To break a bond into neutrals or an ion pair, an electron usually has to excite the molecule first, which can take several eV more than the energy given. Only the breaks that are listed were calculated, and another, such as one within a ligand or the loss of H2 or HX, may need less.", "breaks": [{"parts": [{"species": "LuH2", "name": "lutetium dihydride", "spins": {"LuH2": "doublet", "LuH2⁺": "singlet", "LuH2⁻": "singlet"}, "in_ωB97M-V_eV": {"adiabatic ionisation energy": 6.39, "adiabatic electron affinity": 0.92}}, {"species": "H", "name": "hydrogen atom", "spins": {"H": "doublet", "H⁺": "singlet", "H⁻": "singlet"}, "in_ωB97M-V_eV": {"adiabatic ionisation energy": 13.45, "adiabatic electron affinity": 0.76}}], "thresholds": [{"bond dissociation energy at 0 K": "LuH3 → LuH2 + H", "eV": {"ωB97M-V": 3.13, "PBE0-D3(BJ)": 2.89, "r²SCAN-D4": 2.96, "B2GP-PLYP-D3(BJ)": 2.95, "CCSD(T)": 3.09}, "agreement": "They agree on its sign, and span 0.24 eV (8% of ωB97M-V's).", "of_which_eV": {"zero-point": -0.15, "spin–orbit": 0.01}}, {"dissociative ionisation": "e⁻ + LuH3 → LuH2⁺ + H + 2 e⁻", "eV": {"ωB97M-V": 9.53, "PBE0-D3(BJ)": 9.37, "r²SCAN-D4": 9.48, "B2GP-PLYP-D3(BJ)": 9.35, "CCSD(T)": 9.47}, "agreement": "They agree on its sign, and span 0.18 eV (2% of ωB97M-V's).", "of_which_eV": {"zero-point": -0.11, "spin–orbit": 0.02}, "dissociation_energy_of_LuH3⁺_into_these_in_ωB97M-V_eV": 1.8}, {"dissociative ionisation": "e⁻ + LuH3 → LuH2 + H⁺ + 2 e⁻", "eV": {"ωB97M-V": 16.59, "PBE0-D3(BJ)": 16.53, "r²SCAN-D4": 16.57, "B2GP-PLYP-D3(BJ)": 16.52, "CCSD(T)": 16.69}, "agreement": "They agree on its sign, and span 0.17 eV (1% of ωB97M-V's).", "of_which_eV": {"zero-point": -0.15, "spin–orbit": 0.01}, "dissociation_energy_of_LuH3⁺_into_these_in_ωB97M-V_eV": 8.85}, {"dissociative attachment": "e⁻ + LuH3 → LuH2⁻ + H", "eV": {"ωB97M-V": 2.21, "PBE0-D3(BJ)": 2.04, "r²SCAN-D4": 2.15, "B2GP-PLYP-D3(BJ)": 2.1, "CCSD(T)": 1.94}, "agreement": "They agree on its sign, and span 0.27 eV (12% of ωB97M-V's).", "of_which_eV": {"zero-point": -0.18, "spin–orbit": 0.0}, "dissociation_energy_of_LuH3⁻_into_these_in_ωB97M-V_eV": 2.9}, {"dissociative attachment": "e⁻ + LuH3 → LuH2 + H⁻", "eV": {"ωB97M-V": 2.37, "PBE0-D3(BJ)": 2.3, "r²SCAN-D4": 2.28, "B2GP-PLYP-D3(BJ)": 2.44, "CCSD(T)": 2.37}, "agreement": "They agree on its sign, and span 0.16 eV (7% of ωB97M-V's).", "of_which_eV": {"zero-point": -0.15, "spin–orbit": 0.01}, "dissociation_energy_of_LuH3⁻_into_these_in_ωB97M-V_eV": 3.06}, {"ion pair": "e⁻ + LuH3 → LuH2⁺ + H⁻ + e⁻", "eV": {"ωB97M-V": 8.77, "PBE0-D3(BJ)": 8.79, "r²SCAN-D4": 8.8, "B2GP-PLYP-D3(BJ)": 8.84, "CCSD(T)": 8.75}, "agreement": "They agree on its sign, and span 0.09 eV (1% of ωB97M-V's).", "of_which_eV": {"zero-point": -0.11, "spin–orbit": 0.02}}]}], "notes": ["In ωB97M-V the lowest dissociative ionisation here is e⁻ + LuH3 → LuH2⁺ + H + 2 e⁻, at 9.53 eV. It's the lowest in the other methods too.", "In ωB97M-V the lowest dissociative attachment here is e⁻ + LuH3 → LuH2⁻ + H, at 2.21 eV. It's the lowest in the other methods too."]}, "structures": [{"species": "LuH3", "spin": "singlet", "in_ωB97X-D3(BJ)": {"parts": [{"part": "Lu", "count": 1, "Hirshfeld_charge_e": 0.78}, {"part": "H", "count": 3, "distances_Å": {"Lu–H": 1.946}, "Hirshfeld_charge_e": -0.26}], "angles_degrees": {"H–Lu–H": [120]}, "zero_point_energy_eV": 0.364, "harmonic_wavenumbers_cm⁻¹": "149 567 567 1507 1508 1578", "atoms_Å": "Lu 0.000 0.000 0.000; H 0.945 -1.140 -1.263; H 0.026 1.933 -0.227; H -0.955 -0.791 1.500"}}, {"species": "LuH3⁺", "spin": "doublet", "⟨S²⟩_in_ωB97M-V": 0.75, "starts_relaxed": {"by the learned potential": 18, "by DFT": 9}, "in_ωB97X-D3(BJ)": {"parts": [{"part": "Lu", "count": 1, "Hirshfeld_charge_e": 1.06, "Hirshfeld_spin": 0.93}, {"part": "H", "count": 2, "distances_Å": {"Lu–H": 2.631}, "Hirshfeld_charge_e": 0.07, "Hirshfeld_spin": 0.02}, {"part": "H", "count": 1, "distances_Å": {"Lu–H": 1.839}, "Hirshfeld_charge_e": -0.18, "Hirshfeld_spin": 0.04}], "angles_degrees": {"H–Lu–H": [16, 61, 77]}, "zero_point_energy_eV": 0.511, "harmonic_wavenumbers_cm⁻¹": "375 406 683 814 1732 4230", "atoms_Å": "Lu 0.000 0.000 0.000; H 1.505 -0.900 1.962; H -0.439 0.425 1.735; H 1.894 -1.200 1.388"}}, {"species": "LuH3⁻", "spin": "doublet", "⟨S²⟩_in_ωB97M-V": 0.75, "starts_relaxed": {"by the learned potential": 18, "by DFT": 7}, "in_ωB97X-D3(BJ)": {"parts": [{"part": "Lu", "count": 1, "Hirshfeld_charge_e": -0.09, "Hirshfeld_spin": 0.94}, {"part": "H", "count": 3, "distances_Å": {"Lu–H": 1.994}, "Hirshfeld_charge_e": -0.3, "Hirshfeld_spin": 0.02}], "angles_degrees": {"H–Lu–H": [107]}, "zero_point_energy_eV": 0.342, "harmonic_wavenumbers_cm⁻¹": "486 495 496 1322 1326 1391", "atoms_Å": "Lu 0.000 0.000 0.000; H 0.732 -1.182 -1.430; H 1.297 1.494 0.261; H -0.039 -1.062 1.691"}}], "run_times": ["ωB97X-D3(BJ) relaxations of a neutral species, with its vibrations, and its single points in four functionals and with spin–orbit coupling, and its ions at that structure, its Hartree–Fock orbitals and its dipole in small fields, in PySCF, 3 runs (1 to 4 atoms): 6 to 242 s each on 4 vCPUs (AMD EPYC).", "CCSD(T) in a quadruple-zeta basis, in PySCF, 9 runs (1 to 4 atoms): 4 to 151 s each on 4 vCPUs (AMD EPYC).", "search over the ions' shapes, conformers and spins, with the learned potential OrbMol-v2, 2 runs (3 to 4 atoms): 21 to 25 s each on 4 vCPUs (AMD EPYC).", "ωB97X-D3(BJ) relaxations of a cation, with its vibrations, and its single points in four functionals and with spin–orbit coupling, in PySCF, 3 runs (1 to 4 atoms): 4 to 554 s each on 4 vCPUs (AMD EPYC, Intel Xeon).", "ωB97X-D3(BJ) relaxations of an anion, with its vibrations, and its single points in four functionals and with spin–orbit coupling, in PySCF, 3 runs (1 to 4 atoms): 4 to 403 s each on 4 vCPUs (AMD EPYC, Intel Xeon)."]}